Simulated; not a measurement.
{"formula": "LaS", "space_group": "P6_3/mmc", "property": "plasma frequency and Fermi velocity", "method": {"name": "r²SCAN+rVV10", "program": "The DFT code and BoltzTraP2 26.3.1", "known_error": "In our tests on 28 metals, its plasma frequencies missed the measured ones by 13% in the median and were mostly too high, most of all in the magnets Fe and FeSn, at 1.7 and 2.6 times the measured."}, "notes": ["BoltzTraP2 interpolated the bands from 392 irreducible k-points. The sums over the Fermi surface are at 300 K, without spin–orbit coupling. The plasma frequency is Drude's, unscreened. All electrons are taken to have one mean free path λ, which isn't calculated. Correlations that make electrons heavier are left out.", "These are the figures of the magnetic order that is given, and can change much with that order."], "caution": "Some of these results are doubtful; see the notes after them.", "structure": {"cell": {"a": 4.067, "c": 7.147}, "sites": [["La", "2c", "1/3", "2/3", 0.25], ["S", "2a", 0, 0, 0]], "relaxed_in": "r²SCAN+rVV10", "starting_structure": "a calculated one from the Open Quantum Materials Database"}, "values": {"plasma_frequency_eV": 1.4, "rms_fermi_velocity_1e5_m_per_s": 3.35, "resistivity_times_mean_free_path_1e-16_ohm_m2": 92.4, "lowest_plasma_frequency_eV": 1.36, "highest_plasma_frequency_eV": 1.48, "resistivity_times_mean_free_path_along_best_axis_1e-16_ohm_m2": 78.0, "resistivity_times_mean_free_path_along_worst_axis_1e-16_ohm_m2": 102}, "ground_state": {"method": "r²SCAN+rVV10", "program": "dft", "energy_above_hull_meV_per_atom": 65, "magnetic_order": "antiferromagnetic"}, "notes_on_the_results": {"notes": ["The plasma frequency is 1.36 eV in the ab plane and 1.48 along c, with a root mean square of 1.40. On their own k-mesh, these sums have 0.17 states per eV and atom at the Fermi level.", "The resistivity times λ is 102 × 10⁻¹⁶ Ω m² in the ab plane and 78.0 along c, with a harmonic mean of 92.4.", "In this method it has few carriers, whose number rests on a slight overlap of the bands, so these figures are only rough.", "The remaining notes are on the crystal's structure and ground state.", "The crystal lies 65 meV per atom above another structure of this formula, a measured one (COD 1539531) in space group Fm-3m.", "Only some starts reach its moments, and DFT often gives such a metal moments that the real one lacks, so this one's may not be real."]}, "run_times": {"this_property": ["r²SCAN+rVV10 single point with band energies, 5 runs (4 atoms, 2,560 k-points, spin-polarised): from 26 s (bands at 76 k-points) to 33 s (bands at 320 k-points) on 16 vCPUs (Intel Xeon), summing to 2.3 min.", "BoltzTraP2, band interpolation and Boltzmann transport, 3 runs (4 atoms, 4 bands): from 3 s (76 irreducible k-points) to 4 s (392 irreducible k-points) on 4 vCPUs (Intel Xeon), summing to 10 s.", "Together these used 38 vCPU-minutes."]}}